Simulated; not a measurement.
{"formula": "ScRhSn", "space_group": "P-62m", "property": "orbital make-up of the electronic states", "method": {"name": "r²SCAN, with Löwdin's projections of the states", "program": "our DFT code", "known_error": "In our tests on 61 crystals, our DFT code and VASP agreed within 0.05 eV on a centre and 1 point on a share nine times in ten, but another choice of orbitals often changes a share by 10 to 60% of itself, and typically moves a centre by 0.1 eV, or by 0.3 for an early metal's d and 0.7 for a metal's p."}, "notes": ["Our DFT code projects the states on free atoms' orbitals, made orthogonal by Löwdin's method, and our own script averages over energy, so counts and shares are approximate.", "A shell's centre is the mean energy of the middle 80% of its filled states, over all its element's atoms, and its marks are the means around their 10% and 90% points. Its count includes its share of the bonds, so a formally empty shell has one too.", "Energies are from the Fermi level, and states are counted down to −12 eV, or −17 for Sc 3d, Sn 5s and Sn 5p. A shell may have gaps between its marks, so its centre is a mean and needn't be a level. Weight in a distant band can pull a mark far out, and the centre too.", "Densities of states are of both spins, and are converged to about 5%, except beside narrow peaks and in dips. Those at the Fermi level are averaged over about 0.1 eV, so beside a steep edge they take in its tail.", "The rest of the states lies in shells that aren't named, such as most elements' outer s, or in no orbital, as between the atoms. Most metals' empty p shells aren't projected on, so their neighbours' counts and shares take in part of that weight.", "The d shell of Sc is wide enough to take in part of the neighbours' states, so its weight in the filled states and at the Fermi level can be too high.", "These states are calculated without spin–orbit coupling, which would split Sn 5p."], "values": {"filled_shells": {"Sc 3d": {"electrons_per_atom": 1.8, "centre_eV": -1.98, "lower_mark_eV": -5.2, "upper_mark_eV": -0.2}, "Rh 4d": {"electrons_per_atom": 8.5, "centre_eV": -2.37, "lower_mark_eV": -3.9, "upper_mark_eV": -1.0}, "Sn 5s": {"electrons_per_atom": 1.4, "centre_eV": -7.89, "lower_mark_eV": -9.4, "upper_mark_eV": -3.8}, "Sn 5p": {"electrons_per_atom": 2.9, "centre_eV": -2.99, "lower_mark_eV": -5.5, "upper_mark_eV": -0.5}}, "states_at_the_fermi_level_per_eV_per_atom": 0.52, "mean_states_per_eV_per_atom_in_ranges_from_the_fermi_level": {"−1.5 to 0 eV": 0.69, "−0.3 to 0 eV": 0.87, "0 to 0.3 eV": 0.32, "0 to 1.5 eV": 0.36}, "shares_at_the_fermi_level_percent": {"Rh 4d": 33, "Sc 3d": 31, "Sn 5p": 28, "Sn 5s": 1, "the rest": 7}, "states_at_the_fermi_level_per_eV_per_atom_of_its_element": {"Sc 3d": 0.49, "Rh 4d": 0.52, "Sn 5s": 0.015, "Sn 5p": 0.44}}, "structure": {"cell": {"a": 7.545, "c": 3.406}, "sites": [["Sc", "3f", 0.3933, 0, 0], ["Rh", "1a", 0, 0, 0], ["Rh", "2d", "1/3", "2/3", 0.5], ["Sn", "3g", 0.7228, 0, 0.5]], "relaxed_in": "r²SCAN", "starting_structure": "a calculated one from the Alexandria database"}, "ground_state": {"method": "r²SCAN", "program": "our DFT code", "energy_above_hull_meV_per_atom": 0, "magnetic_order": "none"}, "notes_on_the_results": {"notes": ["Within 1.5 eV of the Fermi level the density of states, per eV and atom and averaged over about 0.1 eV, is highest (0.90) at the upper end of that range. Within 1.5 eV of the Fermi level it is lowest (0.21) at +0.65 eV."]}, "run_times": {"this_property": ["Our DFT code, r²SCAN single point with density of states (9 atoms, 360 k-points, 1,900-point k-mesh for the density of states): 26 s on 16 vCPUs (AMD EPYC)."]}}